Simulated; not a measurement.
{"formula": "Ca2Pd3Bi5", "space_group": "Cmc2_1", "property": "plasma frequency and Fermi velocity", "method": {"name": "r²SCAN+rVV10", "program": "The DFT code and BoltzTraP2 26.3.1", "known_error": "In our tests on 28 metals, its plasma frequencies missed the measured ones by 13% in the median and were mostly too high, most of all in the magnets Fe and FeSn, at 1.7 and 2.6 times the measured."}, "notes": ["BoltzTraP2 interpolated the bands from 1388 irreducible k-points. The sums over the Fermi surface are at 300 K, without spin–orbit coupling. The plasma frequency is Drude's, unscreened. All electrons are taken to have one mean free path λ, which isn't calculated. Correlations that make electrons heavier are left out."], "values": {"plasma_frequency_eV": 2.22, "rms_fermi_velocity_1e5_m_per_s": 3.67, "resistivity_times_mean_free_path_1e-16_ohm_m2": 40.7, "lowest_plasma_frequency_eV": 1.67, "highest_plasma_frequency_eV": 2.49, "resistivity_times_mean_free_path_along_best_axis_1e-16_ohm_m2": 33.3, "resistivity_times_mean_free_path_along_worst_axis_1e-16_ohm_m2": 61.3}, "structure": {"cell": {"a": 4.597, "b": 27.573, "c": 7.838}, "sites": [["Ca", "4a", 0, 0.0234, 0], ["Ca", "4a", 0, 0.33, 0.0336], ["Pd", "4a", 0, 0.1051, 0.7424], ["Pd", "4a", 0, 0.2709, 0.5335], ["Pd", "4a", 0, 0.451, 0.7848], ["Bi", "4a", 0, 0.0972, 0.3714], ["Bi", "4a", 0, 0.2047, 0.8193], ["Bi", "4a", 0, 0.2097, 0.2431], ["Bi", "4a", 0, 0.3814, 0.4996], ["Bi", "4a", 0, 0.4538, 0.1714]], "relaxed_in": "r²SCAN+rVV10", "starting_structure": "a calculated one from the Alexandria database"}, "ground_state": {"method": "r²SCAN+rVV10", "program": "dft", "energy_above_hull_meV_per_atom": 49, "magnetic_order": "none"}, "notes_on_the_results": {"notes": ["The plasma frequency is 2.49 eV along c, 2.40 along a and 1.67 along b, with a root mean square of 2.22. On their own k-mesh, these sums have 0.35 states per eV and atom at the Fermi level.", "The resistivity times λ is 33.3 × 10⁻¹⁶ Ω m² along c, 36.5 along a and 61.3 along b, with a harmonic mean of 40.7."]}, "run_times": {"this_property": ["r²SCAN+rVV10 single point with band energies, 10 runs (20 atoms, 135 k-points): from 40 s (bands at 40 k-points) to 6.2 min (bands at 694 k-points) on 16 vCPUs (Intel Xeon), summing to 41 min.", "BoltzTraP2, band interpolation and Boltzmann transport, 5 runs (20 atoms, 10 bands): from 2 s (40 irreducible k-points) to 8 s (1,388 irreducible k-points) on 4 vCPUs (AMD EPYC), summing to 16 s.", "Together these used 11 vCPU-hours."]}}